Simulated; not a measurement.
{"what": "the Si 2p XPS line, atom by atom", "series": ["the Si 2p line in this stack, by the atom's bonds and depth, with typical atoms of the commonest and the most unlike bondings", "the Si 2p line of a film, from that of the 4H-SiC beside it, by the film", "the Si 2p line of Si in each bonding at an interface, from that of the 4H-SiC there, by the stack"], "stack": "nitrided SiO₂ on the polar faces of 4H-SiC", "model": "The clean cell has 283 atoms and is 11.1 × 11.1 Å in the plane. It repeats 15 Å of 4H-SiC and 12 Å of amorphous SiO₂, with no vacuum. In the plane the 4H-SiC has r²SCAN's lattice constant (a = 3.078 Å). The film is one small, fully bonded network of about 2.3 g/cm³, which stands in for the glass. It has five N atoms near interface 1, but its band edges and permittivity are taken as the pure oxide's. Interface 1 has six Si–O and five Si–N bonds to the film, with one C adatom on three Si. Interface 2 has three C–Si and three C–O bonds to the film, with eight threefold N atoms in place of C. The cell is one of 48 networks that were annealed by switching bonds under a model of springs, with three H atoms on chosen sorts of site. The learned potential PET-MAD relaxed the lowest, and r²SCAN chose among eight for a low energy, a clean gap, a small field in the channel and a usual density. The cell was aged until 47 anneals and pushes with PET-MAD proposed nothing that r²SCAN put 0.01 eV lower. r²SCAN then relaxed its atoms and its period. A real interface has many local structures, and this is only one.", "method": "XPS binding energies by ΔSCF in VASP 6.6.1, with plane waves to 420 eV and PAW potentials, in the screened hybrid HSE06, the meta-GGA r²SCAN and the GGA PBEsol, each self-consistent. A binding energy is the total energy with one core electron taken from one atom, less the ground state's, with the atoms held. The valence electrons relax about the hole. The hole is spherical and has no spin, and the other core electrons are frozen, so there are no multiplets, spin–orbit splittings, satellites or widths. The structures were relaxed beforehand in our DFT code's HSE06. The runs have the one k-point (¼, ¼, ¼). The electron leaves the cell, and the hole's periodic images are removed by this study's own solution of Komsa and Pasquarello's model, with the layers' calculated optical permittivities. That leaves a lone hole at its nearest interface, with the thick layer on each side going on for ever, and with any layer of under 8.5 Å between them as it is. No layer has free carriers. The PAW files are C, H, N, O and Si_GW. VASP's warning from BRMIX comes once, as a charged cell's run starts from neutral atoms' densities, and is harmless there. Where mixing didn't settle, a run went on by direct minimisation, and any error from FEXCP is that first try's.", "known_errors": "Against measurements, this study's HSE06 values (r²SCAN's at metals) were off on average by 0.32 eV (28.4%) in 55 shifts of atoms at interfaces or defects (with the right sign in 50 of the 51 of 0.3 eV or more), 0.33 eV (12.1%) in 16 shifts between layers (with the right sign in 16 of the 16 of 0.3 eV or more) and 0.42 eV (42% of a typical shift of 1 eV) in 38 lines counted from another element's or from a metal's Fermi level. Our marks are 25% with nine right signs in ten for each of the first two groups, and 0.5 eV for the third. By those, the first misses. Without GeO₂'s values, whose miss led us to change Ge's PAW file, the first group was 0.29 eV (26.6%) off, and the first misses. 49 more measured values have no calculated one. A measured peak's assignment to a bonding is itself often inferred, and some were measured on another shell, as Ga's and Ge's 3d. Of the shifts in the first two groups, Si's 36 were 0.20 eV (10.8%) off. As a test of the frozen core, HSE06's shifts between gas molecules were set against all-electron ΔSCF in PySCF: Si 2p was, on average over 5 shifts, 0.26 eV (12%) too large. In r²SCAN, a cell of twice the area moved six shifts in three clean stacks by up to 0.04 eV (4% of a shift of 1 eV), and a 4 × 4 mesh of k-points by up to 0.01. A shift between two layers includes this model's interface dipole. Its error can only be judged from the band offsets, which have the functional's own error too.", "conventions": "A shift is positive where the binding energy is higher, and counts from a layer's mean line in the clean stack: Si 2p from that of the 4H-SiC. A mean line is that of the layer's regular inner atoms, with their mean initial state and the mean screening of up to three of them. A shift's initial-state part is that of the core's Kohn–Sham level in the ground state, and its final-state part is the rest, which comes from how the hole is screened. Each binding energy is calculated as a difference from the same line in a gas, and put on an absolute scale by the measured Si 2p at 107.3 eV in SiH₄ (as given in Ozaki, arXiv:1607.05544, 2016). A shift uses no measured value. The valence edge of 4H-SiC is its bulk's, at the layer's middle in the clean stack, in each functional's own bands, and a crystal's includes spin–orbit coupling. Its distance from this cell's last filled level is our DFT code's, with r²SCAN's for PBEsol. A measurement from the Fermi level is higher by that level's height over the edge. An IAO charge is an atom's charge in our DFT code's intrinsic atomic orbitals, in HSE06, without the hole. Atoms keep their numbers in the clean stack. A depth counts from the plane that divides two layers, which an interface's own atoms can lie on either side of. Interface 1 is the Si face, (0001), of 4H-SiC under nitrided SiO₂. Interface 2 is the C face, (000-1), of 4H-SiC under nitrided SiO₂.", "mean_lines": [{"line": "Si 2p", "layer": "4H-SiC", "inner_atoms": 60, "of_which_a_hole_counts_in_the_mean": 1, "shift_eV": "the zero", "Si 2p binding energy from the valence edge of 4H-SiC, eV": {"HSE06": 99.23, "r²SCAN": 99.57, "PBEsol": 99.78}, "standard_deviation_of_their_initial_state_shifts_in_PBEsol_eV": 0.13, "slope_of_the_layer's_initial_state_shifts_along_z_in_PBEsol_eV_per_nm": -0.12, "part of the line that is screening by the other layers, in the continuum model, eV": 0.04}, {"line": "Si 2p", "layer": "amorphous SiO₂", "inner_atoms": 17, "of_which_a_hole_counts_in_the_mean": 3, "shift_eV": {"HSE06": 2.66, "r²SCAN": 2.72, "PBEsol": 2.51}, "Si 2p binding energy from the valence edge of 4H-SiC, eV": {"HSE06": 101.89, "r²SCAN": 102.29, "PBEsol": 102.29}, "standard_deviation_of_their_initial_state_shifts_in_PBEsol_eV": 0.18, "slope_of_the_layer's_initial_state_shifts_along_z_in_PBEsol_eV_per_nm": -0.11, "part of the line that is screening by the other layers, in the continuum model, eV": -0.16}], "atoms_with_a_hole": [{"atom": "Si166", "place": "0.8 Å into the 4H-SiC from interface 1", "bonds_angstrom": {"C152": 1.845, "C151": 1.925, "C159": 1.935, "C181": 1.983}, "iao_charge": 1.0, "Si 2p shift, eV": {"HSE06": 0.03, "r²SCAN": 0.02, "PBEsol": 0.03}, "parts_of_PBEsol's_shift_eV": {"initial_state": 0.01, "final_state": 0.02}}, {"atom": "Si177", "place": "0.7 Å into the 4H-SiC from interface 1", "bonds_angstrom": {"H183": 1.48, "C163": 1.894, "C161": 1.897, "C164": 1.9}, "iao_charge": 0.9, "Si 2p shift, eV": {"HSE06": -0.02, "r²SCAN": -0.01, "PBEsol": -0.04}, "parts_of_PBEsol's_shift_eV": {"initial_state": -0.26, "final_state": 0.22}}, {"atom": "Si170", "place": "0.7 Å into the 4H-SiC from interface 1", "bonds_angstrom": {"N187": 1.762, "C158": 1.869, "C157": 1.898, "C154": 1.912}, "iao_charge": 1.16, "Si 2p shift, eV": {"HSE06": 0.36, "r²SCAN": 0.36, "PBEsol": 0.33}, "parts_of_PBEsol's_shift_eV": {"initial_state": 0.11, "final_state": 0.22}}, {"atom": "Si167", "place": "0.7 Å into the 4H-SiC from interface 1", "bonds_angstrom": {"O237": 1.653, "C154": 1.87, "C151": 1.877, "C162": 1.881}, "iao_charge": 1.27, "Si 2p shift, eV": {"HSE06": 0.5, "r²SCAN": 0.51, "PBEsol": 0.45}, "parts_of_PBEsol's_shift_eV": {"initial_state": 0.15, "final_state": 0.3}}, {"atom": "Si195", "place": "1.6 Å into the amorphous SiO₂ from interface 1", "bonds_angstrom": {"O238": 1.593, "O255": 1.621, "N189": 1.767, "N185": 1.772}, "iao_charge": 1.66, "Si 2p shift, eV": {"HSE06": 1.77, "r²SCAN": 1.82, "PBEsol": 1.64}, "parts_of_PBEsol's_shift_eV": {"initial_state": 0.74, "final_state": 0.9}}, {"atom": "Si211", "place": "2.5 Å into the amorphous SiO₂ from interface 1", "bonds_angstrom": {"O278": 1.632, "O234": 1.643, "O282": 1.644, "N189": 1.749}, "iao_charge": 1.72, "Si 2p shift, eV": {"HSE06": 2.21, "r²SCAN": 2.25, "PBEsol": 2.05}, "parts_of_PBEsol's_shift_eV": {"initial_state": 1.02, "final_state": 1.03}}, {"atom": "Si221", "place": "4.9 Å into the amorphous SiO₂ from interface 1", "bonds_angstrom": {"O264": 1.597, "O280": 1.619, "O256": 1.621, "O223": 1.632}, "iao_charge": 1.83, "Si 2p shift, eV": {"HSE06": 2.58, "r²SCAN": 2.64, "PBEsol": 2.42}, "parts_of_PBEsol's_shift_eV": {"initial_state": 0.84, "final_state": 1.58}}, {"atom": "Si215", "place": "6.1 Å into the amorphous SiO₂ from interface 1", "bonds_angstrom": {"O244": 1.607, "O247": 1.618, "O246": 1.633, "O240": 1.635}, "iao_charge": 1.85, "Si 2p shift, eV": {"HSE06": 2.79, "r²SCAN": 2.85, "PBEsol": 2.63}, "parts_of_PBEsol's_shift_eV": {"initial_state": 1.06, "final_state": 1.57}}, {"atom": "Si212", "place": "5.5 Å into the amorphous SiO₂ from interface 2", "bonds_angstrom": {"O259": 1.622, "O240": 1.625, "O260": 1.626, "O227": 1.627}, "iao_charge": 1.84, "Si 2p shift, eV": {"HSE06": 2.71, "r²SCAN": 2.77, "PBEsol": 2.56}, "parts_of_PBEsol's_shift_eV": {"initial_state": 0.98, "final_state": 1.58}}, {"atom": "Si196", "place": "1.7 Å into the amorphous SiO₂ from interface 2", "bonds_angstrom": {"O271": 1.591, "O277": 1.617, "O252": 1.629, "O270": 1.646}, "iao_charge": 1.8, "Si 2p shift, eV": {"HSE06": 2.47, "r²SCAN": 2.51, "PBEsol": 2.31}, "parts_of_PBEsol's_shift_eV": {"initial_state": 1.09, "final_state": 1.22}}, {"atom": "Si203", "place": "1.1 Å into the amorphous SiO₂ from interface 2", "bonds_angstrom": {"O236": 1.62, "O250": 1.627, "O257": 1.629, "C2": 1.883}, "iao_charge": 1.68, "Si 2p shift, eV": {"HSE06": 2.02, "r²SCAN": 2.05, "PBEsol": 1.89}, "parts_of_PBEsol's_shift_eV": {"initial_state": 0.94, "final_state": 0.95}}, {"atom": "Si26", "place": "1.3 Å into the 4H-SiC from interface 2", "bonds_angstrom": {"N12": 1.801, "C41": 1.913, "C8": 1.923, "C10": 1.948}, "iao_charge": 1.07, "Si 2p shift, eV": {"HSE06": 0.71, "r²SCAN": 0.66, "PBEsol": 0.64}, "parts_of_PBEsol's_shift_eV": {"initial_state": 0.55, "final_state": 0.09}}, {"atom": "Si16", "place": "1.4 Å into the 4H-SiC from interface 2", "bonds_angstrom": {"N11": 1.793, "N1": 1.819, "C31": 1.888, "C2": 1.909}, "iao_charge": 1.25, "Si 2p shift, eV": {"HSE06": 1.16, "r²SCAN": 1.15, "PBEsol": 1.09}, "parts_of_PBEsol's_shift_eV": {"initial_state": 0.86, "final_state": 0.23}}, {"atom": "Si27", "place": "1.4 Å into the 4H-SiC from interface 2", "bonds_angstrom": {"N12": 1.807, "N11": 1.814, "N5": 1.817, "C42": 1.883}, "iao_charge": 1.35, "Si 2p shift, eV": {"HSE06": 1.65, "r²SCAN": 1.64, "PBEsol": 1.52}, "parts_of_PBEsol's_shift_eV": {"initial_state": 1.24, "final_state": 0.28}}, {"atom": "Si90", "place": "6.4 Å into the 4H-SiC from interface 2", "bonds_angstrom": {"C74": 1.877, "C67": 1.883, "C75": 1.887, "C105": 1.892}, "iao_charge": 1.07, "Si 2p shift, eV": {"HSE06": 0.02, "r²SCAN": 0.01, "PBEsol": 0.01}, "parts_of_PBEsol's_shift_eV": {"initial_state": 0.01, "final_state": 0.0}}], "agreement_of_the_functionals_on_those_shifts": {"margin": 0.1, "all methods": {"on_each_atom's_sign": {"agree": 12, "disagree": 0, "too_close_to_tell": 3}, "on_each_pair's_order": {"agree": 101, "disagree": 0, "too_close_to_tell": 4}}, "r²SCAN against HSE06": {"on_each_atom's_sign": {"agree": 12, "disagree": 0, "too_close_to_tell": 3}, "on_each_pair's_order": {"agree": 101, "disagree": 0, "too_close_to_tell": 4}, "mean_difference": 0.018, "mean_absolute_difference_as_percent_of_the_mean_size": 2.1, "mean_absolute_difference_in_changes_between_atoms_as_percent_of_their_mean_size": 3.1}, "PBEsol against HSE06": {"on_each_atom's_sign": {"agree": 12, "disagree": 0, "too_close_to_tell": 3}, "on_each_pair's_order": {"agree": 101, "disagree": 0, "too_close_to_tell": 4}, "mean_difference": -0.0953, "mean_absolute_difference_as_percent_of_the_mean_size": 6.8, "mean_absolute_difference_in_changes_between_atoms_as_percent_of_their_mean_size": 5.7}}, "PBEsol's initial-state shifts of all the Si atoms, with no hole": [{"layer": "4H-SiC", "bonded_to": "four C", "atoms": 64, "mean_eV": 0.0, "range_eV": [-0.86, 0.22]}, {"layer": "4H-SiC", "bonded_to": "three C and one H", "atoms": 1, "mean_eV": -0.26}, {"layer": "4H-SiC", "bonded_to": "three C and one N", "atoms": 10, "mean_eV": 0.36, "range_eV": [0.08, 0.78]}, {"layer": "4H-SiC", "bonded_to": "three C and one O", "atoms": 6, "mean_eV": 0.22, "range_eV": [0.01, 0.46]}, {"layer": "4H-SiC", "bonded_to": "two C and two N", "atoms": 8, "mean_eV": 0.85, "range_eV": [0.59, 1.1]}, {"layer": "4H-SiC", "bonded_to": "three N and one C", "atoms": 1, "mean_eV": 1.24}, {"layer": "amorphous SiO₂", "bonded_to": "three O and one C", "atoms": 3, "mean_eV": 1.01, "range_eV": [0.87, 1.22]}, {"layer": "amorphous SiO₂", "bonded_to": "two N and two O", "atoms": 3, "mean_eV": 0.74, "range_eV": [0.7, 0.77]}, {"layer": "amorphous SiO₂", "bonded_to": "three O and one N", "atoms": 4, "mean_eV": 0.87, "range_eV": [0.67, 1.08]}, {"layer": "amorphous SiO₂", "bonded_to": "four O", "atoms": 22, "mean_eV": 0.94, "range_eV": [0.54, 1.4]}], "median minutes for one hole on 32 CPUs, with each functional starting from the last one's orbitals": {"PBEsol": 2.6, "r²SCAN": 3.5, "HSE06": 18.6}, "run_times": ["single points of the ground state in VASP, in PBEsol, then r²SCAN, then HSE06 (283 atoms): 2,586 s on 32 vCPUs (AMD EPYC).", "single points with a core hole in VASP, in PBEsol, then r²SCAN, then HSE06, 15 runs (283 atoms): 1,048 to 2,516 s each on 32 vCPUs (AMD EPYC, Intel Xeon)."]}